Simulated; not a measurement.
{"formula": "MgCdTe2", "space_group": "P3m1", "property": "point defect", "of": {"defect": "Mg on Cd's site"}, "method": {"name": "r²SCAN+rVV10 supercell at one k-point, searched from several starting structures in PBEsol, corrected for its size, and set against HSE06's band edges", "program": "VASP 6.6.1, with our DFT code for the band edges and the permittivity, and pydefect 0.10.1 for the correction", "known_error": "This sort of defect wasn't checked systematically, but donors' levels deeper than 0.1 eV were 0.4 eV from measured ones on average, and anion vacancies' 0.6 eV; formation energies were 0.5 eV off for Schottky and Frenkel pairs, nearly all in halides, and a like calculation of neutral oxygen vacancies was 0.8 eV off."}, "notes": ["Charges from +2 to −2 were calculated, in a supercell of 48 atoms whose images lie 11.8 Å apart. There, at one mean-value k-point, away from Γ, VASP relaxed 17 defect structures with PBEsol, and then, with r²SCAN+rVV10, the best at each charge that the defect held. A relaxation stops, often at its first step in the second functional, once it is predicted to gain under 4 meV more in the first or 8 meV in the second, and that gain is counted. One that runs out of steps may have up to 50 meV left. The size correction (after Kumagai and Oba) uses a static permittivity of 8.5 to 8.7 by axis.", "An electron that might trap itself beside it wasn't sought. Only the nearest neighbours are listed, so longer bonds may be left out.", "The remaining notes are on the crystal's structure and ground state.", "The gap in r²SCAN+rVV10 is typically 20 to 30% too narrow, by our tests.", "With spin–orbit coupling a gap in r²SCAN+rVV10 is usually too narrow, so it needn't be nearer the real one than the gap without."], "caution": "Some of these results are doubtful; see the notes after them.", "values": {"host_band_gap_eV": 2.22, "stable_charges": [0], "transition_levels": [], "formation_energy_with_fermi_level_at_valence_band_top_eV": {"+2": 0.88, "0": -0.01}, "formation_energy_with_fermi_level_in_mid_gap_eV": -0.01, "growth_for_these_energies": {"favours_the_defect": "most", "chemical_potentials_from_elements_at_0_K_eV": {"Mg": -1.02, "Cd": 0.0}, "in_equilibrium_with": ["solid CdTe from the Materials Project", "solid MgTe from the Materials Project"]}}, "structure": {"cell": {"a": 4.584, "c": 7.483}, "sites": [["Mg", "1a", 0, 0, 0], ["Cd", "1b", "1/3", "2/3", 0.4951], ["Te", "1a", 0, 0, 0.6266], ["Te", "1b", "1/3", "2/3", 0.1175]], "relaxed_in": "r²SCAN+rVV10", "starting_structure": "a calculated one from the Alexandria database"}, "ground_state": {"method": "r²SCAN+rVV10", "program": "our DFT code", "energy_above_hull_meV_per_atom": 4, "magnetic_order": "none"}, "notes_on_the_results": {"notes": ["Aligned by the mean electrostatic potential, HSE06's valence-band top lies 0.24 eV below r²SCAN+rVV10's, and its conduction-band bottom 0.14 eV above r²SCAN+rVV10's, whose gap is 1.84 eV with the supercell's settings. These values leave out spin–orbit coupling, which narrows the ground state's gap by 0.25 eV. Unless it is said below, a deep level stays put while those edges move, so its depth changes by that edge's shift.", "The defect is neutral at every Fermi level, with no level in the gap. No positive state was found to be stable in the gap (though the crossing (+2/0) lies only 0.45 eV inside the valence band).", "At a charge of 0, it has 4 Te at 2.80 Å, where Cd had 4 Te at 2.82 Å.", "These energies put the crystal 4 meV per atom above its competing phases of other formulas, which is within the functional's error, so it is taken as level with them, which narrows the chemical potentials' range or fixes them.", "When neutral it costs about nothing, so it mixes freely with the host.", "Another form of this crystal is 1 meV per atom lower, so this one may be unstable to a distortion that this supercell can't hold."]}, "run_times": {"this_property": ["Our DFT code, r²SCAN single point, 2 runs (4 atoms): 5 s (75 k-points) and 7 s (320 k-points) on 4 vCPUs (AMD EPYC).", "Our DFT code, r²SCAN single point with band energies, 3 runs (4 atoms): from 5 s (75 k-points, bands at 7 k-points) to 9 s (75 k-points, bands at 68 k-points) on 4 vCPUs (AMD EPYC), summing to 22 s.", "Our DFT code, HSE06 single point with band energies (4 atoms, 75 k-points, bands at 1 k-point): 17 s on 16 vCPUs (AMD EPYC).", "Our DFT code, r²SCAN DFPT Γ-point phonons, permittivity and Born charges with their ground state (4 atoms, 144 k-points, further k-points of its own for the field's response): 69 s on 4 vCPUs (AMD EPYC).", "pydefect, finite-size charge corrections, 14 runs: 2 to 4 s each on 4 vCPUs (Intel Xeon), summing to 32 s.", "Its runs, timed or not, include those on the perfect crystal, and any on an element, but not those behind its hull of competing phases."]}}